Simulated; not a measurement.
{"formula": "TlScSe2", "space_group": "R-3m", "property": "dielectric response", "method": {"name": "r²SCAN perturbation theory for the field, and r²SCAN+rVV10 finite displacements for the vibrations, at 0 K", "program": "dft"}, "notes": ["In our tests on crystals that have gaps under 1.5 eV and no Pb or Bi, the electronic permittivity was up to 40% off.", "The indices and the reflectance, at normal incidence, hold well below the gap and above the vibrations, and the polarisability is by Clausius and Mossotti's relation. A single permittivity is a mean over directions, and the single index and the reflectance follow from the mean electronic permittivity. The principal indices are listed lowest first, and the birefringence is their spread.", "Tensors have x along a and y in the plane of a and b, and a Born tensor is that of the atom at its site's listed position, with a row for each direction of the field.", "The listed frequencies are harmonic, at Γ and transverse, with each degenerate set given once. Stability away from Γ wasn't calculated.", "The values leave out spin–orbit coupling.", "The remaining notes are on the crystal's structure and ground state.", "Without spin–orbit coupling, a narrow gap in r²SCAN+rVV10 of a compound of Sb, Te, Hg or Tl can be too wide as well as too narrow.", "With spin–orbit coupling a gap in r²SCAN+rVV10 is usually too narrow, so it needn't be nearer the real one than the gap without."], "caution": "Some of these results are doubtful; see the notes after them.", "values": {"static_permittivity": 25.7, "electronic_permittivity": 8.95, "ionic_permittivity": 16.8, "refractive_index": 2.99, "principal_refractive_indices": [2.932, 2.932, 3.109], "birefringence": 0.177, "reflectance_below_the_gap": 0.249, "electronic_polarisability_Å3_per_formula_unit": 17.8, "static_permittivity_tensor": [[23.2, 0, 0], [0, 23.2, 0], [0, 0, 30.8]], "electronic_permittivity_tensor": [[8.6, 0, 0], [0, 8.6, 0], [0, 0, 9.66]], "born_charges_e": [{"site": "Tl", "mean": 2.33, "tensor": [[1.69, 0, 0], [0, 1.69, 0], [0, 0, 3.61]]}, {"site": "Sc", "mean": 3.8, "tensor": [[4.44, 0, 0], [0, 4.44, 0], [0, 0, 2.53]]}, {"site": "Se", "mean": -3.07, "tensor": [[-3.06, 0, 0], [0, -3.06, 0], [0, 0, -3.07]]}], "infrared_active_frequencies_cm-1": [48, 69, 182, 271], "permittivity_that_each_adds": [3.28, 6.51, 6.44, 0.55], "other_optical_frequencies_cm-1": [131, 175], "highest_polar_longitudinal_frequency_cm-1": 296}, "structure": {"cell": {"a": 3.931, "c": 22.995}, "sites": [["Tl", "3a", 0, 0, 0], ["Sc", "3b", 0, 0, 0.5], ["Se", "6c", 0, 0, 0.232]], "relaxed_in": "r²SCAN+rVV10", "starting_structure": "a calculated one from the Materials Project"}, "ground_state": {"method": "r²SCAN+rVV10", "program": "dft", "energy_above_hull_meV_per_atom": 0, "magnetic_order": "none"}, "notes_on_the_results": {"notes": ["The least direct gap is only 1.35 eV in r²SCAN+rVV10, whose gaps are usually too narrow, so the electronic permittivity and the figures that grow with it may be too large. In our tests r²SCAN's ε∞ was 7% above measurement in GaAs, but 29% in Cu₂O, whose band edge has d states.", "Of the 16.8 that the ions add to the mean permittivity, 6.51 comes from the vibration at 69 cm⁻¹ (kinetic energy 49% Tl and 48% Se), 6.44 from that at 182 cm⁻¹ (77% Sc and 23% Se) and 3.28 from that at 48 cm⁻¹ (50% Tl, 38% Se and 12% Sc). The polar vibrations' mean frequency, weighted by what each adds and taken over inverse squares, is 75 cm⁻¹.", "The lowest optical vibration's kinetic energy is 50% Tl, 38% Se and 12% Sc, and the highest one's 85% Sc and 13% Se.", "The structure's symmetry forbids piezoelectricity."], "on_the_method": {"known_error": "In our tests against measurements, in r²SCAN, electronic permittivities over 5, in transition metals' compounds, were typically 16% too high (12 crystals), and static ones from 20 to 40 were 16% off (20, mostly measured at room temperature)."}}, "run_times": {"this_property": ["r²SCAN+rVV10 finite-difference Γ-point phonons with their ground state (4 atoms, 256 k-points): 11 s on 16 vCPUs (AMD EPYC).", "r²SCAN DFPT permittivity and Born charges with their ground state (4 atoms, 256 k-points, further k-points of its own for the field's response): 58 s on 4 vCPUs (AMD EPYC).", "Together these used 6.8 vCPU-minutes."]}}